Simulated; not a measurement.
{"formula": "SrRh6Si4", "space_group": "P-6m2", "property": "relaxed structure and formation energy", "method": {"name": "r²SCAN", "program": "dft", "known_error": "On alloys and other crystals with few anions or none in our tests, it missed measured formation enthalpies by 0.05 eV per atom and volumes by 1.5% on average. Its competing phases and elements may have used any of our builds. Put on one zero, their energies agreed within 0.13 meV per atom in nine of ten, but about one magnetic run in fifty ended in another state."}, "notes": ["A learned potential took the relaxation's first steps, and DFT finished it. No distortion of lower symmetry was looked for, except any that an order of spins or orbitals brings, so the crystal may be unstable against one.", "The hull is built from a list of measured and predicted phases of these elements, in the same method. Most of those were relaxed by a learned potential and then loosely by DFT, which in a few left the potential's cell as it was.", "In our tests the cohesive energies of 22 transition metals missed by 0.4 eV per atom on average, and a compound carries its elements' errors in proportion.", "The states at the Fermi level are averaged over about 0.1 eV.", "A label such as Rh1 counts that element's sites, in the structure's order.", "The formation energy is relative to fcc Sr (ferromagnetic in r²SCAN, unlike the real metal; the moments lower that metal by about 8 meV per Sr atom), fcc Rh and diamond Si.", "Our list of phases has no other structure of this formula, so none was compared."], "values": {"formation_energy_eV_per_atom": -0.915, "energy_above_hull_meV_per_atom": 0, "cohesive_energy_eV_per_atom": 5.74, "band_gap_eV": 0.0, "states_at_fermi_level_per_eV_per_atom": 0.31, "unenhanced_sommerfeld_coefficient_mJ_per_K2_per_mol_of_atoms": 0.73, "density_g_per_cm3": 8.39, "volume_Å3_per_atom": 14.7, "magnetic_order": "none", "dimensions_of_bonding": 3, "is_polar": false, "nearest_neighbours_Å": {"Rh–Si": 2.43, "Sr–Rh": 3.09}, "neighbours": {"Sr": "12 Rh (6 at 3.09 and 6 at 3.53 Å) and 6 Si at 3.12 Å", "Rh1": "5 Si (1 at 2.43 and 4 at 2.48 Å), 6 Rh (2 at 2.81 and 4 at 2.86 Å) and 2 Sr at 3.53 Å", "Rh2": "4 Si (2 at 2.46 and 2 at 2.48 Å), 6 Rh (2 at 2.79 and 4 at 2.86 Å) and 2 Sr at 3.09 Å", "Si1": "9 Rh (3 at 2.43 and 6 at 2.48 Å) [tricapped trigonal prism]", "Si2": "6 Rh (2 at 2.46 and 4 at 2.48 Å), 2 Si at 2.73 Å and 2 Sr at 3.12 Å"}, "shortest_distances_of_other_pairs_Å": {"Sr–Sr": 3.79}, "lowest_mixture_of_other_formulas": [{"formula": "SrRh3Si2", "space_group": "Imma", "share_of_atoms": 0.545, "formation_energy_eV_per_atom": -0.954, "structure_is_from": "our own calculations"}, {"formula": "Rh3Si2", "space_group": "P-3m1", "share_of_atoms": 0.455, "formation_energy_eV_per_atom": -0.858, "structure_is_from": "the Materials Project"}], "energy_above_that_mixture_meV_per_atom": -4}, "structure": {"cell": {"a": 7.023, "c": 3.787}, "sites": [["Sr", "1a", 0, 0, 0], ["Rh", "3j", 0.5333, 0.4667, 0], ["Rh", "3k", 0.201, 0.799, 0.5], ["Si", "1c", "1/3", "2/3", 0], ["Si", "3k", 0.7961, 0.2039, 0.5]], "relaxed_in": "r²SCAN", "before_relaxation": {"source": "a calculated one from the Open Quantum Materials Database", "space_group": "P-6m2", "cell": {"a": 7.096, "c": 3.8}, "sites": [["Sr", "1a", 0, 0, 0], ["Rh", "3j", 0.5335, 0.4665, 0], ["Rh", "3k", 0.2007, 0.7993, 0.5], ["Si", "1c", "1/3", "2/3", 0], ["Si", "3k", 0.7968, 0.2032, 0.5]]}}, "notes_on_the_results": {"notes": ["The relaxed crystal is itself among the listed phases, one from OQMD.", "No lower state came from starting with parallel spins."]}, "run_times": {"relaxation_and_ground_state": ["The learned potential PET-MAD, first guess at the structure, which DFT may not use (11 atoms): 12 s on 4 vCPUs (Intel Xeon).", "r²SCAN single point, 5 runs (11 atoms): from 8 s (225 k-points, light settings) to 17 s (637 k-points) on 4 vCPUs (AMD EPYC), summing to 67 s.", "r²SCAN relaxation (11 atoms, 270 k-points, 4 steps): 16 s on 4 vCPUs (AMD EPYC).", "r²SCAN relaxation (11 atoms, 637 k-points, 4 steps): 15 s on 16 vCPUs (AMD EPYC).", "r²SCAN single point with band energies (11 atoms, 396 k-points, bands at 144 k-points): 12 s on 16 vCPUs (AMD EPYC).", "Together these used 14 vCPU-minutes."]}}